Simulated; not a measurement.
{"material": "amorphous La₀.₈Tm₀.₂O₁.₅ on SiGe", "family": "amorphous insulators on silicon, germanium and other cubic channels", "design": {"channel": "SiGe", "host": "La", "guest": "Tm", "share": 0.2, "nitrogen": 0}, "what": "one cell of amorphous La₀.₈Tm₀.₂O₁.₅", "formula": "La29Tm7O54", "method": "Quenched from the melt with the learned potential PET-MAD, which also gave the vibrations, and relaxed with its cell in r²SCAN (our DFT code). The gap with vibrations is from one snapshot, so its difference from the gap at rest is noisy. A gap is at Γ. It passes over one filled level for every 20 anions, and up to as many empty ones that are spread over fewer than ten atoms. The optical permittivity is from r²SCAN in VASP.", "check_against_measurements": {"summary": "This method failed its check, against internal photoemission from one group on 12 channels and photoemission from seven groups on silicon. Between channels, a change in the insulator's conduction edge over the channel's valence edge was 0.68 eV off (root mean square), where 0.5 was allowed and predicting no change gives 0.70. A change of insulator was 0.69 eV off for electrons, against 0.64, and 0.87 for holes, against 0.92. Without silica, both were about twice as far off as predicting no change. Against internal photoemission, the conduction edges of insulators other than silica lay 0.5 eV too low on silicon, on average, and 0.5 eV too high on germanium. Barriers for holes were 0.7 eV too high on average, and Al₂O₃'s and HfO₂'s on silicon 0.9 to 2.3 eV too high. Nine of the alloy channels weren't compared, SiGe among them. The channel's gap, which the barrier for electrons subtracts, is unchecked, as are the density, the permittivity and the bonds.", "properties": {}}, "known_limit": "Where our DFT code holds a lanthanide's 4f shell in the core, it uses pslibrary's PAW files with an added f projector. That projector was set by agreement with VASP, so a repeat in VASP isn't wholly independent.", "caveats": ["The learned potential treated Tm as Lu. DFT has Tm with its 4f shell in the core, so the edges leave out any 4f levels.", "By our own rule, a cell is partly crystallised if its cations' strongest Bragg peak is over half a perfect crystal's. Glassy ones have 0.15 to 0.4 of it, and some lie between.", "The hybrid's gaps of these glasses can miss those of real films by about 2 eV either way. Silica's is 9.9 eV against a measured 8.9 (Afanas'ev and Stesmans, 2000)."], "quench_ps": 14.4, "partly_crystallised": true, "density_g_cm3": 6.834, "optical_permittivity_zz": 4.277, "gap_ev": {"r2scan": 3.872, "hse06": 4.9, "dielectric_dependent_pbe0": 5.503, "dielectric_dependent_pbe0_with_vibrations": 5.229}, "cations": {"La": {"anions_around": 6.862, "median_bond_angstrom": 2.487}, "Tm": {"anions_around": 5.571, "median_bond_angstrom": 2.226}}, "largest_force_left_ev_angstrom": 0.039, "structure_from_learned_potential": {"lattice_angstrom": [[11.342, 0.0, 0.0], [0.0, 11.342, 0.0], [0.0, 0.0, 11.342]], "sites_fractional": [["La", 0.878, 0.3885, 0.7607], ["O", 0.1124, 0.7832, 0.7713], ["O", 0.5499, 0.4955, 0.4748], ["La", 0.6458, 0.1394, 0.2985], ["Tm", 0.7567, 0.8804, 0.7349], ["O", 0.5094, 0.1454, 0.4673], ["La", 0.3306, 0.1949, 0.3799], ["O", 0.9491, 0.786, 0.9827], ["O", 0.9514, 0.2176, 0.6771], ["O", 0.7481, 0.2579, 0.4684], ["O", 0.7045, 0.9378, 0.3065], ["La", 0.3207, 0.133, 0.77], ["O", 0.2303, 0.3819, 0.0958], ["O", 0.5767, 0.9693, 0.0408], ["La", 0.3677, 0.9742, 0.1193], ["La", 0.1386, 0.3173, 0.6136], ["O", 0.1429, 0.0426, 0.8482], ["La", 0.8423, 0.3095, 0.0923], ["La", 0.0703, 0.6313, 0.5885], ["O", 0.9444, 0.8352, 0.2497], ["O", 0.3652, 0.1385, 0.9769], ["La", 0.3135, 0.6486, 0.0994], ["O", 0.4593, 0.1319, 0.2213], ["O", 0.2162, 0.1027, 0.2206], ["O", 0.7615, 0.9924, 0.8888], ["O", 0.4895, 0.351, 0.8766], ["O", 0.3181, 0.9378, 0.675], ["La", 0.6336, 0.4925, 0.9039], ["La", 0.8827, 0.6422, 0.1494], ["La", 0.1057, 0.4801, 0.9464], ["La", 0.1557, 0.1926, 0.0306], ["Tm", 0.8433, 0.1142, 0.5607], ["O", 0.193, 0.8327, 0.1446], ["O", 0.4227, 0.3774, 0.3001], ["La", 0.5852, 0.7812, 0.3062], ["O", 0.7067, 0.4593, 0.6806], ["O", 0.4482, 0.785, 0.1612], ["La", 0.5738, 0.3019, 0.5962], ["La", 0.6205, 0.6491, 0.6184], ["La", 0.5625, 0.7876, 0.9599], ["O", 0.8566, 0.7307, 0.644], ["O", 0.0153, 0.0213, 0.0459], ["O", 0.9908, 0.6004, 0.3643], ["La", 0.8038, 0.9267, 0.0954], ["O", 0.2188, 0.3251, 0.8132], ["O", 0.565, 0.8495, 0.747], ["O", 0.2124, 0.367, 0.4291], ["O", 0.508, 0.7747, 0.4986], ["La", 0.6024, 0.1352, 0.9145], ["La", 0.0173, 0.0629, 0.2564], ["Tm", 0.1151, 0.7394, 0.295], ["O", 0.3786, 0.35, 0.6098], ["O", 0.2602, 0.6048, 0.3219], ["O", 0.0912, 0.5978, 0.1286], ["O", 0.8629, 0.5251, 0.9607], ["O", 0.6308, 0.3093, 0.1452], ["La", 0.5066, 0.9634, 0.5831], ["Tm", 0.3543, 0.4951, 0.4587], ["La", 0.8607, 0.8327, 0.4421], ["La", 0.8253, 0.475, 0.4422], ["O", 0.9771, 0.4415, 0.5603], ["O", 0.8147, 0.1196, 0.169], ["O", 0.7215, 0.7043, 0.844], ["O", 0.7526, 0.2747, 0.892], ["O", 0.0181, 0.5419, 0.7709], ["O", 0.4963, 0.5929, 0.7782], ["O", 0.7029, 0.7406, 0.1211], ["O", 0.2671, 0.5683, 0.6218], ["O", 0.2763, 0.5772, 0.8994], ["La", 0.1134, 0.4396, 0.2693], ["La", 0.1129, 0.9563, 0.6224], ["La", 0.4261, 0.313, 0.0898], ["Tm", 0.9066, 0.6804, 0.8376], ["O", 0.9562, 0.0322, 0.4486], ["O", 0.8092, 0.4613, 0.2356], ["O", 0.9184, 0.9814, 0.6953], ["O", 0.0209, 0.2665, 0.1971], ["O", 0.9981, 0.2929, 0.94], ["O", 0.0892, 0.8096, 0.4729], ["La", 0.595, 0.4806, 0.2577], ["La", 0.3243, 0.7467, 0.7592], ["O", 0.2124, 0.1368, 0.5657], ["La", 0.9363, 0.1013, 0.8574], ["O", 0.5086, 0.5339, 0.0771], ["Tm", 0.3594, 0.4535, 0.7745], ["Tm", 0.119, 0.8725, 0.9615], ["O", 0.5289, 0.1296, 0.7275], ["O", 0.7215, 0.9658, 0.5688], ["O", 0.3291, 0.827, 0.945], ["O", 0.7323, 0.6617, 0.3996]]}, "structure_after_r2scan": {"lattice_angstrom": [[11.861, -0.04, 0.168], [-0.04, 11.384, 0.12], [0.168, 0.12, 10.935]], "sites_fractional": [["La", 0.8777, 0.3859, 0.7589], ["O", 0.1342, 0.7887, 0.7675], ["O", 0.5411, 0.5015, 0.4698], ["La", 0.6383, 0.1406, 0.292], ["Tm", 0.7676, 0.878, 0.743], ["O", 0.5075, 0.147, 0.4675], ["La", 0.3312, 0.1936, 0.3841], ["O", 0.9353, 0.7888, 0.9673], ["O", 0.9505, 0.2204, 0.6708], ["O", 0.7415, 0.2544, 0.4693], ["O", 0.6977, 0.9433, 0.3115], ["La", 0.3308, 0.1352, 0.7611], ["O", 0.2264, 0.3801, 0.1017], ["O", 0.5749, 0.9659, 0.0535], ["La", 0.3664, 0.9704, 0.1183], ["La", 0.1358, 0.3161, 0.6208], ["O", 0.1403, 0.0438, 0.8428], ["La", 0.8432, 0.3153, 0.0922], ["La", 0.0821, 0.6321, 0.5836], ["O", 0.9437, 0.8386, 0.2425], ["O", 0.3545, 0.1351, 0.9753], ["La", 0.3181, 0.6487, 0.101], ["O", 0.4576, 0.1363, 0.2142], ["O", 0.2179, 0.1002, 0.2237], ["O", 0.7614, 0.9947, 0.8943], ["O", 0.4897, 0.3479, 0.8718], ["O", 0.3323, 0.9466, 0.6716], ["La", 0.6287, 0.4835, 0.9064], ["La", 0.8778, 0.6409, 0.1564], ["La", 0.1093, 0.4849, 0.9457], ["La", 0.1567, 0.198, 0.0196], ["Tm", 0.8448, 0.1145, 0.5581], ["O", 0.1899, 0.8348, 0.1255], ["O", 0.423, 0.3819, 0.2958], ["La", 0.5862, 0.7822, 0.314], ["O", 0.7146, 0.4586, 0.668], ["O", 0.4367, 0.7825, 0.1884], ["La", 0.5733, 0.3049, 0.5955], ["La", 0.6215, 0.6505, 0.6216], ["La", 0.5667, 0.7815, 0.9662], ["O", 0.8687, 0.7311, 0.6478], ["O", 0.0087, 0.0204, 0.0444], ["O", 0.9781, 0.6135, 0.3598], ["La", 0.7995, 0.9281, 0.1044], ["O", 0.2229, 0.3244, 0.8234], ["O", 0.5825, 0.8518, 0.7551], ["O", 0.217, 0.3619, 0.4284], ["O", 0.5048, 0.7762, 0.5131], ["La", 0.6087, 0.1327, 0.925], ["La", 0.0246, 0.0665, 0.2531], ["Tm", 0.1088, 0.7412, 0.2841], ["O", 0.3796, 0.3435, 0.6078], ["O", 0.2402, 0.6031, 0.3288], ["O", 0.0835, 0.6002, 0.1253], ["O", 0.8558, 0.5145, 0.967], ["O", 0.6253, 0.3208, 0.124], ["La", 0.5254, 0.9662, 0.5905], ["Tm", 0.3528, 0.491, 0.4563], ["La", 0.8672, 0.83, 0.4459], ["La", 0.8266, 0.4794, 0.4512], ["O", 0.9939, 0.4403, 0.5385], ["O", 0.8009, 0.1242, 0.1546], ["O", 0.7158, 0.6851, 0.8424], ["O", 0.758, 0.2674, 0.8856], ["O", 0.0153, 0.539, 0.7679], ["O", 0.4945, 0.5866, 0.7743], ["O", 0.7029, 0.7338, 0.1334], ["O", 0.2668, 0.5616, 0.624], ["O", 0.2764, 0.5769, 0.8998], ["La", 0.1063, 0.4387, 0.2801], ["La", 0.1164, 0.9586, 0.6266], ["La", 0.4184, 0.3121, 0.0882], ["Tm", 0.8924, 0.6643, 0.8388], ["O", 0.9544, 0.0315, 0.4438], ["O", 0.8004, 0.4615, 0.2424], ["O", 0.9232, 0.9819, 0.699], ["O", 0.0142, 0.2698, 0.2004], ["O", 0.9981, 0.2976, 0.9319], ["O", 0.0894, 0.8121, 0.4682], ["La", 0.5939, 0.4826, 0.2534], ["La", 0.3339, 0.7499, 0.7533], ["O", 0.2087, 0.1393, 0.5671], ["La", 0.9317, 0.1043, 0.8615], ["O", 0.5058, 0.5465, 0.0713], ["Tm", 0.3598, 0.4531, 0.7743], ["Tm", 0.1001, 0.8733, 0.9564], ["O", 0.5342, 0.1315, 0.7326], ["O", 0.7316, 0.9638, 0.5744], ["O", 0.3684, 0.8102, 0.9466], ["O", 0.7333, 0.6675, 0.4144]]}, "run_times": ["r²SCAN and HSE06 on the channel's crystal in our DFT code (8 atoms): 40 s on 16 vCPUs (AMD EPYC).", "melt, quench and vibrations of the glass with PET-MAD, 6 runs (90 atoms): 1,223 to 1,494 s each on 4 vCPUs (AMD EPYC).", "r²SCAN relaxation of the glass in our DFT code, 6 runs (90 atoms): 175 to 708 s each on 16 vCPUs (AMD EPYC, Intel Xeon).", "levels of the glass in our DFT code, once with HSE06 and twice with dielectric-dependent PBE0, 6 runs (90 atoms): 217 to 317 s each on 16 vCPUs (AMD EPYC).", "melt and quench of the insulator on the channel with PET-MAD, 10 runs (204 atoms): 472 to 1,075 s each on 16 vCPUs (AMD EPYC, Intel Xeon).", "r²SCAN relaxation of the stack in our DFT code, 10 runs (204 atoms): 181 to 524 s each on 16 vCPUs (AMD EPYC, Intel Xeon)."]}